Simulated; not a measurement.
{"formula": "Li10PbSi2O10", "space_group": "C2/m", "property": "phonon spectrum", "method": {"name": "harmonic phonons by finite displacements in r²SCAN", "program": "The DFT code for the forces and phonopy 4.13 for the interpolation, with our own scripts for the force constants and sums", "known_error": "In our tests of r²SCAN on insulators without moments, the highest optical frequency at Γ, without any longitudinal shift, was typically 1.3% from the measured one (91 crystals) and the entropy at 298 K 1.2% (62), with nine in ten within about 6 and 4%, but one soft polar mode was 30% too low."}, "notes": ["The force constants are from frozen waves at 6 distinct wavevectors, on a superlattice that is at least 10 Å across.", "The LO–TO splitting is from Born charges and ε∞ found by perturbation theory with r²SCAN.", "The optical frequencies at Γ are without the shift of the longitudinal modes.", "The sums over the modes are given whether or not the crystal survives to each temperature, and leave out anharmonicity and thermal expansion.", "An instability between the calculated wavevectors could be missed, as could a weak one to a uniform strain.", "The Debye temperature is that of a Debye spectrum with the same mean frequency, and can lie far from the usual one, which rests on the sound waves.", "The dispersion's lines are in the reciprocal axes of the conventional cell, and run from Γ up to the wave that doubles the primitive cell. A point with * is interpolated, which is least sure for the lowest branches, and can make a real mode imaginary. At ζ = 0 the longitudinal modes have their shift for that direction. Only the lowest and the highest modes are listed, and … stands for the rest.", "Wavevectors q are in the reciprocal axes of the conventional cell.", "The vibrations are calculated without spin–orbit coupling, which can shift them with such heavy atoms.", "The remaining notes are on the crystal's structure and ground state.", "The gap in r²SCAN is typically 20 to 30% too narrow, by our tests.", "With spin–orbit coupling a gap in r²SCAN is usually too narrow, so it needn't be nearer the real one than the gap without."], "caution": "Some of these results are doubtful; see the notes after them.", "structure": {"cell": {"a": 29.727, "b": 6.039, "c": 5.116, "beta": 99.46}, "sites": [["Li", "4i", 0.0078, 0, 0.7602], ["Li", "4i", 0.1761, 0, 0.4298], ["Li", "4i", 0.2298, 0, 0.1358], ["Li", "4i", 0.368, 0, 0.5137], ["Li", "8j", 0.0641, 0.214, 0.2298], ["Li", "8j", 0.1318, 0.2801, 0.0376], ["Li", "8j", 0.1949, 0.2586, 0.793], ["Pb", "4i", 0.461, 0, 0.2118], ["Si", "4i", 0.1005, 0, 0.6956], ["Si", "4i", 0.2807, 0, 0.6882], ["O", "4g", 0, 0.2501, 0], ["O", "4i", 0.0506, 0, 0.5031], ["O", "4i", 0.0946, 0, 0.01], ["O", "4i", 0.2277, 0, 0.739], ["O", "4i", 0.2856, 0, 0.3762], ["O", "4i", 0.4082, 0, 0.8566], ["O", "8j", 0.1298, 0.2186, 0.6437], ["O", "8j", 0.1937, 0.2741, 0.1756]], "relaxed_in": "r²SCAN", "starting_structure": "a calculated one from the Materials Project"}, "values": {"has_imaginary_modes": null, "highest_frequency_cm-1": 1015, "optical_frequencies_at_gamma_cm-1": [36, 63, 66, 67, 77, 87, 91, 99, 112, 120, 135, 137, 146, 147, 157, 162, 163, 166, 181, 195, 204, 208, 211, 217, 232, 239, 240, 241, 245, 260, 263, 263, 270, 272, 274, 276, 276, 283, 284, 291, 299, 302, 312, 322, 327, 329, 330, 344, 350, 350, 359, 364, 371, 375, 381, 382, 382, 386, 392, 399, 399, 402, 405, 415, 416, 417, 419, 419, 424, 424, 437, 443, 444, 447, 449, 452, 454, 455, 461, 469, 469, 474, 476, 479, 479, 483, 484, 485, 491, 496, 506, 507, 509, 519, 521, 523, 534, 539, 543, 552, 552, 571, 572, 581, 585, 588, 594, 594, 595, 602, 605, 606, 615, 620, 642, 642, 652, 657, 683, 827, 836, 838, 843, 846, 852, 878, 888, 903, 920, 925, 927, 945, 945, 978, 990], "highest_longitudinal_frequency_at_gamma_cm-1": 1015, "frequencies_at_zone_boundary_cm-1": {"q = (1, 0, 0)": [22, 35, 45, 48, 48, 54, 68, 76, 84, 105, 109, 113, 117, 118, 139, 140, 145, 153, 154, 167, 175, 186, 186, 201, 203, 222, 231, 236, 238, 242, 243, 248, 249, 268, 269, 272, 274, 276, 283, 285, 288, 288, 294, 297, 310, 312, 316, 322, 323, 336, 347, 350, 356, 362, 362, 366, 374, 375, 383, 385, 388, 394, 396, 404, 405, 407, 412, 412, 414, 421, 422, 427, 437, 438, 440, 443, 446, 450, 452, 454, 456, 468, 468, 474, 476, 476, 477, 482, 486, 491, 493, 495, 499, 507, 509, 512, 517, 524, 533, 537, 538, 550, 553, 565, 568, 579, 584, 587, 588, 594, 598, 601, 603, 606, 613, 615, 619, 642, 642, 657, 679, 682, 829, 835, 839, 843, 846, 852, 878, 895, 900, 923, 925, 945, 945, 970, 978, 1011], "q = (1/2, 1/2, 0)": [51, 63, 64, 80, 84, 89, 96, 107, 112, 116, 130, 138, 140, 144, 144, 157, 162, 166, 178, 179, 194, 198, 201, 206, 215, 217, 223, 240, 241, 250, 250, 254, 254, 259, 262, 266, 268, 283, 286, 287, 289, 290, 294, 306, 307, 308, 316, 326, 328, 335, 338, 346, 347, 354, 362, 363, 367, 373, 376, 378, 378, 384, 386, 389, 397, 398, 408, 409, 413, 415, 416, 419, 431, 432, 448, 449, 452, 453, 454, 454, 458, 458, 464, 466, 469, 475, 481, 481, 484, 486, 488, 492, 498, 500, 516, 518, 524, 524, 532, 535, 538, 551, 557, 564, 574, 574, 580, 581, 586, 593, 594, 601, 604, 608, 611, 616, 634, 637, 642, 657, 675, 675, 828, 828, 840, 843, 868, 869, 887, 897, 918, 919, 926, 935, 951, 956, 985, 993], "q = (0, 0, 1/2)": [52, 56, 65, 68, 78, 80, 90, 116, 125, 134, 134, 137, 146, 148, 159, 165, 165, 166, 168, 184, 186, 192, 195, 205, 209, 216, 217, 223, 223, 228, 238, 240, 243, 245, 252, 256, 258, 267, 272, 274, 279, 295, 296, 301, 303, 312, 314, 322, 323, 339, 340, 340, 350, 352, 353, 357, 367, 368, 370, 374, 378, 383, 383, 387, 388, 394, 394, 401, 402, 403, 406, 426, 429, 431, 439, 448, 448, 455, 456, 458, 460, 463, 466, 469, 476, 476, 480, 484, 488, 488, 492, 500, 504, 510, 511, 512, 528, 535, 536, 539, 540, 547, 552, 558, 566, 570, 573, 574, 588, 599, 604, 605, 617, 618, 620, 629, 643, 644, 644, 647, 667, 675, 827, 847, 849, 851, 851, 851, 894, 920, 923, 938, 941, 943, 943, 945, 961, 1008], "q = (1, 0, 1/2)": [52, 56, 61, 71, 80, 81, 88, 118, 124, 134, 135, 136, 144, 154, 160, 164, 164, 164, 167, 184, 187, 190, 198, 202, 207, 214, 217, 220, 224, 226, 238, 239, 245, 249, 250, 254, 258, 264, 275, 278, 284, 292, 293, 302, 306, 307, 316, 321, 336, 337, 338, 342, 346, 347, 353, 357, 366, 368, 370, 372, 378, 380, 381, 385, 388, 392, 399, 400, 404, 405, 411, 422, 429, 436, 438, 441, 450, 453, 454, 461, 463, 463, 467, 471, 476, 480, 480, 483, 484, 488, 492, 496, 504, 510, 511, 520, 528, 528, 529, 538, 546, 548, 552, 557, 567, 570, 573, 578, 598, 599, 601, 604, 610, 617, 618, 631, 637, 644, 644, 654, 667, 675, 828, 847, 847, 851, 851, 851, 894, 913, 932, 940, 941, 943, 943, 948, 957, 1009], "q = (1/2, 1/2, 1/2)": [55, 70, 72, 77, 81, 95, 96, 114, 135, 137, 148, 149, 159, 160, 164, 164, 166, 169, 182, 187, 191, 192, 194, 198, 215, 216, 217, 220, 231, 233, 243, 247, 252, 254, 262, 263, 276, 278, 281, 283, 284, 285, 297, 301, 307, 310, 315, 318, 322, 339, 342, 342, 349, 350, 352, 354, 363, 364, 376, 380, 382, 382, 386, 396, 398, 405, 407, 412, 414, 416, 419, 420, 427, 431, 436, 437, 442, 443, 445, 455, 458, 459, 463, 463, 469, 478, 482, 484, 488, 495, 496, 499, 507, 508, 512, 517, 519, 521, 526, 532, 533, 536, 539, 548, 565, 569, 572, 576, 584, 587, 597, 601, 606, 606, 624, 628, 639, 639, 649, 650, 667, 667, 833, 833, 854, 857, 875, 876, 901, 902, 923, 929, 930, 942, 954, 955, 985, 985]}, "dispersion_cm-1": {"(ζ, 0, 0)": {"ζ = 0": [0, 0, 0, 36, 63, 66, 67, 77, 87, 95, 99, 112, 120, 135, 137, 146, 147, "…", 945, 945, 970, 978, 1011], "ζ = 1/2*": [15, 20, 36, 38, 58, 60, 68, 76, 82, 102, 103, 112, 119, 129, 139, "…", 945, 945, 970, 978, 1011], "ζ = 1": [22, 35, 45, 48, 48, 54, 68, 76, 84, 105, 109, 113, 117, 118, 139, "…", 945, 945, 970, 978, 1011]}, "(0, ζ, 0)": {"ζ = 0": [0, 0, 0, 36, 63, 66, 69, 87, 91, 99, 106, 112, 122, 135, 137, 146, 147, "…", 927, 945, 978, 988, 990], "ζ = 1/2*": [51, 62, 65, 79, 85, 89, 97, 108, 111, 117, 129, 137, 141, 143, 144, "…", 935, 951, 957, 985, 993], "ζ = 1": [22, 35, 45, 48, 48, 54, 68, 76, 84, 105, 109, 113, 117, 118, 139, "…", 945, 945, 970, 978, 1011]}, "(0, 0, ζ)": {"ζ = 0": [0, 0, 0, 36, 63, 67, 67, 77, 87, 91, 99, 112, 120, 135, 137, 146, 149, "…", 945, 945, 965, 978, 993], "ζ = 1/4*": [38, 44, 48, 67, 69, 78, 80, 96, 99, 116, 117, 125, 131, 135, 147, "…", 944, 944, 956, 967, 1002], "ζ = 1/2": [52, 56, 65, 68, 78, 81, 90, 116, 125, 134, 135, 137, 146, 148, 159, "…", 941, 943, 943, 945, 961, 1008]}}, "density_of_states": {"bin_width_cm-1": 100, "percent_of_modes": [5, 11, 15, 16, 20, 14, 8, 0, 5, 6, 0]}, "mean_frequency_cm-1": 433, "mean_frequency_by_element_cm-1": {"Li": 422, "Pb": 95, "Si": 583, "O": 448}, "debye_temperature_of_the_mean_frequency_K": 831, "widest_gap_cm-1": 139, "branch_groups": [{"branches": 122, "range_cm-1": [0, 683], "kinetic_energy_percent": {"Li": 49, "O": 41}}, {"branches": 16, "range_cm-1": [822, 1015], "kinetic_energy_percent": {"O": 64, "Si": 33}}], "zero_point_energy_meV_per_atom": 80.5, "vibrational_free_energy_meV_per_atom": {"50 K": 80, "100 K": 79, "200 K": 73, "298 K": 60, "600 K": -13, "1000 K": -162}, "vibrational_entropy_J_per_K_mol_atoms": {"50 K": 0.9, "100 K": 3.3, "200 K": 9.5, "298 K": 15.6, "600 K": 29.7, "1000 K": 41.6}, "isochoric_heat_capacity_J_per_K_mol_atoms": {"50 K": 1.9, "100 K": 5.6, "200 K": 12.9, "298 K": 17.3, "600 K": 22.4, "1000 K": 24.0}, "isochoric_specific_heat_at_298_K_J_per_g_K": 0.81, "mean_on_site_force_constant_N_per_m": {"Li": 83, "Pb": 180, "Si": 736, "O": 247}, "rms_displacement_along_one_axis_at_298_K_Å": null, "rms_displacement_along_one_axis_at_0_K_Å": null, "rms_displacement_by_axis_at_298_K_Å": null}, "ground_state": {"method": "r²SCAN", "program": "dft", "energy_above_hull_meV_per_atom": 2, "magnetic_order": "none"}, "notes_on_the_results": {"notes": ["The zone's boundary is listed only where a wave doubles the cell. The softest mode there has 44% of its kinetic energy on Pb, 34% on Li and 20% on O, and moves the atoms mostly along b. Li moves furthest.", "A mode at Γ or on the zone's boundary is too soft, beside the calculation's noise, to be sure of its frequency or that it's real, so the displacements are unsettled and may be far off, and the sums at 50 to 200 K are less sure than the rest."]}, "run_times": {"this_property": ["r²SCAN single point, 344 runs: from 15 s (46 atoms, 72 k-points) to 1.7 min (92 atoms, 36 k-points) on 16 vCPUs, summing to 5.0 h.", "r²SCAN DFPT permittivity and Born charges with their ground state (46 atoms, 25 k-points, further k-points of its own for the field's response): 26 s on 16 vCPUs (AMD EPYC).", "phonopy, phonon spectrum and thermal properties from given force constants (46 atoms): 30 s on 4 vCPUs (AMD EPYC).", "phonopy, phonon density of states from given force constants (46 atoms): 12 s on 4 vCPUs (AMD EPYC).", "phonopy, phonon dispersion from given force constants (46 atoms): 2 s on 4 vCPUs (AMD EPYC).", "Together these used 80 vCPU-hours."]}}